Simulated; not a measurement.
{"formula": "Sc2Co3Ir", "space_group": "R-3m", "property": "electric field gradients and quadrupole couplings", "method": {"name": "r²SCAN", "program": "dft", "known_error": "These runs use the DFT code's usual PAW data, as the ground state did."}, "notes": ["The gradients are for atoms at rest. Vzz is the tensor's principal value of largest size. A coupling is the size of eQVzz/h, for the isotope's tabulated quadrupole moment Q (Stone, IAEA, INDC(NDS)-0833, 2021).", "Spin–orbit coupling is left out, which can move the gradients at and beside Ir. In our tests it moved some heavy elements' by next to nothing, and Bi's in Bi₂Se₃ by over half.", "The gradients are those of the magnetic state, whose order, uneven filling of the orbitals or slight distortion can give a site a gradient or an asymmetry that the structure's symmetry forbids. Where it makes a site's atoms differ, the largest is given. An NQR line leaves out the hyperfine field of that order, which would split it.", "The remaining notes are on the crystal's structure and ground state.", "r²SCAN puts the magnetic metals Cr, Fe and Co too low in energy beside many of their compounds, so one that has been made can seem unstable, most of all where that element is among its competing phases.", "r²SCAN can give a metal moments that are too large, or that the real one lacks, and can choose the wrong order."], "caution": "Some of these results are doubtful; see the notes after them.", "structure": {"cell": {"a": 4.797, "c": 13.105}, "sites": [["Sc", "6c", 0, 0, 0.382], ["Co", "9d", 0.5, 0, 0.5], ["Ir", "3a", 0, 0, 0]], "relaxed_in": "r²SCAN", "starting_structure": "a calculated one from the Alexandria database"}, "values": {"sites": {"Sc": {"Vzz_1e21_V_per_m2": 0.95, "asymmetry": 0.0, "isotope": "45Sc", "quadrupole_coupling_size_MHz": 5.05, "highest_NQR_line_MHz": 1.08}, "Co": {"Vzz_1e21_V_per_m2": -4.23, "asymmetry": 0.86, "isotope": "59Co", "quadrupole_coupling_size_MHz": 42.9, "highest_NQR_line_MHz": 8.46}, "Ir": {"Vzz_1e21_V_per_m2": -29.9, "asymmetry": 0.0, "Vzz_axis": "along c", "isotope": "191Ir", "quadrupole_coupling_size_MHz": 589, "highest_NQR_line_MHz": 295}}}, "ground_state": {"method": "r²SCAN", "program": "dft", "energy_above_hull_meV_per_atom": 18, "magnetic_order": "ferromagnetic"}, "notes_on_the_results": {"notes": ["By Löwdin's projections in the DFT code, Ir's d orbitals hold 8.16 electrons, and dxy + dx²−y² − (dxz + dyz)/2 − dz² is +0.14, with z along the axis of Vzz. These counts move charge from anions to cations, so they compare only between sites with like neighbours, and to about 0.03 electron. A positive imbalance makes Vzz more positive, but uneven p orbitals, which aren't counted, often outweigh it.", "The gradient at Ir is less sure than the known error says.", "At Sc and Co, a coarser mesh of k-points may change the gradient by up to a quarter, or by 0.04 × 10²¹ V/m² where it is small.", "Where the asymmetry is near 1, Vzz's sign and axis say little."]}, "run_times": {"this_property": ["r²SCAN single point with electric field gradients (6 atoms, 17×17×17 k-mesh, spin-polarised): 2.2 min on 16 vCPUs (Intel Xeon).", "r²SCAN single point with electric field gradients on a coarser k-mesh as a check (6 atoms, 13×13×13 k-mesh, spin-polarised): 3.3 min on 4 vCPUs (Intel Xeon).", "r²SCAN single point (6 atoms, 1,296 k-points, spin-polarised): 79 s on 4 vCPUs (AMD EPYC).", "Together these used 54 vCPU-minutes."]}}